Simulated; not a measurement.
{"formula": "LiCeO2", "space_group": "P2_1/c", "property": "phonon spectrum", "method": {"name": "harmonic phonons by finite displacements in r²SCAN+U", "program": "The DFT code for the forces and phonopy 4.13 for the interpolation, with our own scripts for the force constants and sums", "known_error": "In our tests of r²SCAN on magnetic insulators, mostly with a U, the highest optical frequency at Γ, without any longitudinal shift, was typically 1% from the measured one and at worst 35% (17 crystals), and the entropy, which lacks the spins' part, up to 22% too low (4)."}, "notes": ["The force constants are from frozen waves at 8 distinct wavevectors, on a superlattice that is at least 11 Å across.", "The LO–TO splitting is from Born charges and ε∞ found by perturbation theory with PBEsol+U, on the crystal as relaxed in PBEsol+U, with a U of 4 eV on Ce, so the longitudinal modes and the highest frequency are less sure than the rest.", "The optical frequencies at Γ are without the shift of the longitudinal modes.", "The sums over the modes are given whether or not the crystal survives to each temperature, and leave out anharmonicity, thermal expansion and the spins' part.", "An instability between the calculated wavevectors could be missed, as could a weak one to a uniform strain.", "The Debye temperature is that of a Debye spectrum with the same mean frequency, and can lie far from the usual one, which rests on the sound waves.", "The dispersion's lines are in the reciprocal axes of the conventional cell, and run from Γ up to the wave that doubles the primitive cell. A point with * is interpolated, which is least sure for the lowest branches, and can make a real mode imaginary. At ζ = 0 the longitudinal modes have their shift for that direction.", "Wavevectors q are in the reciprocal axes of the conventional cell.", "The remaining notes are on the crystal's structure and ground state.", "In our tests on UO₂, CeO₂ and CeF₃, the gap in r²SCAN+U was about 1 to 3 eV too narrow (against the measured gaps in Chen and Kaltsoyannis, J. Phys. Chem. C 126, 11426, 2022; Lukens et al., Chemical Science, 2023; and Itoh et al., Journal of Luminescence, 2009).", "r²SCAN+U can choose the wrong magnetic order, or give one to a crystal that really has none."], "caution": "The crystal's structure or ground state is in some doubt; see the notes after the results.", "structure": {"cell": {"a": 5.815, "b": 6.126, "c": 5.837, "beta": 102.11}, "sites": [["Li", "4e", 0.1671, 0.1404, 0.1897], ["Ce", "4e", 0.2969, 0.5714, 0.1942], ["O", "4e", 0.0725, 0.6316, 0.7996], ["O", "4e", 0.4095, 0.2409, 0.9853]], "relaxed_in": "r²SCAN+U (U = 1 eV on Ce)", "starting_structure": "a calculated one from the Materials Project"}, "values": {"has_imaginary_modes": false, "highest_frequency_cm-1": 643, "optical_frequencies_at_gamma_cm-1": [101, 109, 115, 115, 122, 139, 151, 154, 174, 195, 200, 226, 228, 228, 230, 240, 242, 250, 258, 263, 276, 285, 285, 315, 317, 333, 335, 340, 343, 359, 390, 408, 414, 430, 437, 453, 458, 473, 496, 505, 510, 554, 560, 564, 570], "highest_longitudinal_frequency_at_gamma_cm-1": 643, "frequencies_at_zone_boundary_cm-1": {"q = (1/2, 0, 0)": [64, 81, 90, 94, 118, 120, 128, 131, 139, 142, 160, 161, 201, 211, 234, 234, 236, 237, 238, 239, 241, 248, 255, 261, 292, 298, 320, 323, 323, 340, 353, 376, 386, 404, 419, 420, 423, 434, 437, 460, 482, 514, 514, 554, 555, 565, 566, 609], "q = (0, 1/2, 0)": [67, 67, 77, 77, 120, 120, 132, 132, 146, 146, 159, 159, 209, 209, 220, 220, 236, 236, 245, 245, 251, 251, 276, 276, 296, 296, 327, 327, 328, 328, 350, 350, 395, 395, 413, 413, 440, 440, 464, 464, 478, 478, 488, 488, 564, 564, 627, 627], "q = (1/2, 1/2, 0)": [70, 70, 98, 98, 112, 112, 144, 144, 150, 150, 162, 162, 211, 211, 224, 224, 238, 238, 244, 244, 250, 250, 281, 281, 295, 295, 314, 314, 335, 335, 356, 356, 379, 379, 416, 416, 433, 433, 441, 441, 482, 482, 518, 518, 573, 573, 602, 602], "q = (0, 0, 1/2)": [72, 72, 80, 80, 104, 104, 132, 132, 138, 138, 164, 164, 207, 207, 230, 230, 232, 232, 255, 255, 273, 273, 285, 285, 315, 315, 327, 327, 342, 342, 344, 344, 369, 369, 406, 406, 456, 456, 472, 472, 494, 494, 516, 516, 556, 556, 570, 570], "q = (1/2, 0, 1/2)": [84, 84, 94, 94, 118, 118, 125, 125, 145, 145, 160, 160, 212, 212, 228, 228, 242, 242, 258, 258, 263, 263, 295, 295, 298, 298, 312, 312, 348, 348, 358, 358, 363, 363, 391, 391, 434, 434, 450, 450, 504, 504, 536, 536, 558, 558, 576, 576], "q = (0, 1/2, 1/2)": [86, 86, 92, 92, 109, 109, 128, 128, 148, 148, 156, 156, 212, 212, 223, 223, 243, 243, 252, 252, 284, 284, 294, 294, 309, 309, 335, 335, 340, 340, 355, 355, 375, 375, 398, 398, 446, 446, 456, 456, 476, 476, 478, 478, 578, 578, 600, 600], "q = (1/2, 1/2, 1/2)": [93, 93, 101, 101, 107, 107, 115, 115, 159, 159, 165, 165, 209, 209, 229, 229, 231, 231, 268, 268, 288, 288, 298, 298, 325, 325, 330, 330, 332, 332, 334, 334, 372, 372, 383, 383, 417, 417, 450, 450, 498, 498, 498, 498, 575, 575, 592, 592]}, "dispersion_cm-1": {"(ζ, 0, 0)": {"ζ = 0": [0, 0, 0, 101, 109, 115, 115, 122, 139, 151, 154, 174, 200, 200, 226, 228, 230, 236, 242, 250, 257, 263, 276, 285, 285, 315, 317, 333, 335, 340, 343, 359, 370, 390, 414, 424, 430, 453, 458, 473, 475, 496, 510, 554, 558, 560, 570, 602], "ζ = 1/4*": [39, 48, 86, 103, 104, 113, 120, 122, 139, 151, 157, 168, 197, 208, 228, 233, 235, 236, 237, 248, 249, 261, 267, 280, 282, 290, 319, 325, 327, 340, 364, 364, 389, 390, 415, 420, 430, 437, 443, 456, 498, 505, 509, 554, 556, 563, 568, 605], "ζ = 1/2": [64, 81, 90, 94, 118, 120, 128, 131, 139, 142, 160, 161, 201, 211, 234, 234, 236, 237, 238, 239, 241, 248, 255, 261, 292, 298, 320, 323, 323, 340, 353, 376, 386, 404, 419, 420, 423, 434, 437, 460, 482, 514, 514, 554, 555, 565, 566, 609]}, "(0, ζ, 0)": {"ζ = 0": [0, 0, 0, 101, 109, 115, 115, 122, 139, 151, 154, 174, 195, 200, 226, 228, 228, 240, 242, 250, 258, 263, 276, 285, 285, 312, 315, 333, 333, 340, 343, 358, 390, 407, 408, 414, 430, 437, 458, 471, 473, 496, 505, 510, 560, 564, 570, 643], "ζ = 1/4*": [35, 44, 81, 95, 96, 118, 123, 125, 138, 153, 154, 172, 203, 204, 224, 226, 231, 237, 239, 248, 254, 263, 270, 289, 292, 300, 320, 320, 329, 339, 340, 376, 383, 402, 408, 418, 425, 444, 461, 468, 473, 491, 492, 501, 558, 562, 600, 640], "ζ = 1/2": [67, 67, 77, 77, 120, 120, 132, 132, 146, 146, 159, 159, 209, 209, 220, 220, 236, 236, 245, 245, 251, 251, 276, 276, 296, 296, 327, 327, 328, 328, 350, 350, 395, 395, 413, 413, 440, 440, 464, 464, 478, 478, 488, 488, 564, 564, 627, 627]}, "(0, 0, ζ)": {"ζ = 0": [0, 0, 0, 101, 109, 115, 115, 122, 139, 151, 154, 177, 197, 200, 226, 228, 228, 230, 242, 250, 257, 263, 276, 285, 285, 315, 317, 333, 335, 340, 343, 359, 390, 404, 414, 430, 437, 453, 458, 473, 496, 504, 510, 520, 554, 560, 570, 572], "ζ = 1/4*": [37, 44, 75, 96, 104, 107, 117, 123, 145, 149, 158, 166, 199, 222, 226, 226, 236, 238, 242, 259, 264, 270, 271, 285, 296, 306, 317, 327, 329, 332, 355, 363, 379, 397, 409, 418, 449, 451, 464, 466, 500, 505, 507, 520, 554, 558, 569, 571], "ζ = 1/2": [72, 72, 80, 80, 104, 104, 132, 132, 138, 138, 164, 164, 207, 207, 230, 230, 232, 232, 255, 255, 273, 273, 285, 285, 315, 315, 327, 327, 342, 342, 344, 344, 369, 369, 406, 406, 456, 456, 472, 472, 494, 494, 516, 516, 556, 556, 570, 570]}}, "density_of_states": {"bin_width_cm-1": 40, "percent_of_modes": [0, 3, 10, 9, 3, 11, 11, 9, 10, 6, 6, 6, 6, 2, 6, 1]}, "mean_frequency_cm-1": 306, "mean_frequency_by_element_cm-1": {"Li": 408, "Ce": 139, "O": 338}, "debye_temperature_of_the_mean_frequency_K": 586, "widest_gap_cm-1": 17, "branch_groups": [{"branches": 12, "range_cm-1": [0, 177], "kinetic_energy_percent": {"Ce": 88}}, {"branches": 36, "range_cm-1": [194, 643], "kinetic_energy_percent": {"O": 65, "Li": 31}}], "zero_point_energy_meV_per_atom": 56.8, "vibrational_free_energy_meV_per_atom": {"50 K": 57, "100 K": 55, "200 K": 45, "298 K": 27, "600 K": -67, "1000 K": -248}, "vibrational_entropy_J_per_K_mol_atoms": {"50 K": 1.3, "100 K": 5.1, "200 K": 14.0, "298 K": 21.4, "600 K": 37.0, "1000 K": 49.3}, "isochoric_heat_capacity_J_per_K_mol_atoms": {"50 K": 3.0, "100 K": 8.7, "200 K": 16.8, "298 K": 20.4, "600 K": 23.6, "1000 K": 24.5}, "isochoric_specific_heat_at_298_K_J_per_g_K": 0.456, "mean_on_site_force_constant_N_per_m": {"Li": 76, "Ce": 205, "O": 118}, "rms_displacement_along_one_axis_at_298_K_Å": {"Li": 0.12, "Ce": 0.069, "O": 0.085}, "rms_displacement_along_one_axis_at_0_K_Å": {"Li": 0.085, "Ce": 0.032, "O": 0.059}, "rms_displacement_by_axis_at_298_K_Å": {"Li": {"a": 0.1, "b": 0.093, "c": 0.151}, "Ce": {"a": 0.069, "b": 0.068, "c": 0.072}, "O": {"a": 0.084, "b": 0.084, "c": 0.088}}}, "ground_state": {"method": "r²SCAN+U", "program": "dft", "energy_above_hull_meV_per_atom": 12, "magnetic_order": "ferromagnetic", "kind_of_order_is_decided_in_this_method": false}, "notes_on_the_results": {"notes": ["The zone's boundary is listed only where a wave doubles the cell. The softest mode there has 86% of its kinetic energy on Ce and 10% on O, and moves the atoms mostly along c.", "The forces are those of its calculated ferromagnetic order at 0 K.", "The remaining notes are on the crystal's structure and ground state.", "The magnetic order is undecided, since the lowest states are too close to rank with confidence.", "The gap depends on the order: in r²SCAN+U and on the same k-points, another state, with opposed spins and no net moment, has a gap that is 0.12 eV wider."]}, "run_times": {"this_property": ["r²SCAN+U single point, 109 runs (spin-polarised): from 66 s (16 atoms, 128 k-points) to 6.0 min (32 atoms, 64 k-points) on 16 vCPUs (AMD EPYC), summing to 7.3 h.", "PBEsol+U single point, 4 runs (16 atoms, spin-polarised): from 12 s (30 k-points, light settings) to 60 s (48 k-points) on 4 vCPUs (AMD EPYC), summing to 2.1 min.", "PBEsol+U single point (16 atoms, 200 k-points, spin-polarised): 35 s on 16 vCPUs (AMD EPYC).", "PBEsol+U search for the lowest filling of the orbitals, 2 runs (16 atoms, 12 k-points, spin-polarised, light settings): 9 to 24 s each on 4 vCPUs (AMD EPYC).", "PBEsol+U relaxation (16 atoms, 48 k-points, spin-polarised, 9 steps): 86 s on 16 vCPUs (AMD EPYC).", "PBEsol+U single point with band energies, 2 runs (16 atoms, 200 k-points, spin-polarised): 24 s (bands at 10 k-points) and 28 s (bands at 124 k-points) on 16 vCPUs (AMD EPYC).", "PBEsol+U DFPT permittivity and Born charges with their ground state (16 atoms, 90 k-points, spin-polarised): 5.0 min on 16 vCPUs (AMD EPYC).", "phonopy, phonon spectrum and thermal properties from given force constants (16 atoms): 4 s on 4 vCPUs (AMD EPYC).", "phonopy, phonon density of states from given force constants (16 atoms): 2 s on 4 vCPUs (AMD EPYC).", "phonopy, phonon dispersion from given force constants (16 atoms): 1 s on 4 vCPUs (AMD EPYC).", "Together these used 119 vCPU-hours."]}}